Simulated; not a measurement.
{"formula": "C9H13Cl2N3O", "space_group": "P-1", "property": "relaxed structure and formation energy", "method": {"name": "r²SCAN+rVV10", "program": "dft", "known_error": "On molecular and organic crystals with hydrogen in our tests, none with a Hubbard U, it put 14 formation energies 0.1 eV per atom below their measured enthalpies, and made volumes 5% too small, on average. Its competing phases and elements may have used any of our builds. Put on one zero, their energies agreed within 0.13 meV per atom in nine of ten, but about one magnetic run in fifty ended in another state."}, "notes": ["The hull is built from a list of measured and predicted phases of these elements, in the same method. Most of those were relaxed by a learned potential and then loosely by DFT, which in a few left the potential's cell as it was.", "The formation energy leaves out zero-point energy, which matters with so much hydrogen, and in our tests those of compounds rich in N–H bonds lay 0.06 to 0.19 eV per atom below their measured enthalpies.", "The cohesive energy is relative to free atoms, and not to free molecules.", "An organic compound can lie far above the hull and still keep, since its bonds change only over high barriers.", "The groups are judged by their atoms' distances, and leave out bonds to metals.", "A label such as C1 counts that element's sites, in the structure's order.", "The formation energy is relative to graphite, H₂ molecules, O₂ molecules, N₂ molecules and Cl₂ molecules.", "Our list of phases has no other structure of this formula, so none was compared.", "In a crystal of molecules, the gap in r²SCAN+rVV10 was typically 35 to 45% narrower than by G₀W₀ in our tests."], "values": {"formation_energy_eV_per_atom": -0.269, "energy_above_hull_meV_per_atom": 202, "cohesive_energy_eV_per_atom": 4.54, "band_gap_eV": 2.06, "gap_is_direct": false, "least_direct_gap_eV": 2.21, "density_g_per_cm3": 1.57, "volume_Å3_per_atom": 9.47, "magnetic_order": "none", "covalent_groups_of_non_metals_per_formula_unit": {"C9H11N3": 1, "H2O": 1}, "dimensions_of_bonding": 0, "is_polar": false, "nearest_neighbours_Å": {"H–O": 0.98, "H–N": 1.04, "C–H": 1.08, "C–N": 1.33, "C–C": 1.37, "H–Cl": 2.05}, "neighbours": {"C1, C4, C5, C8 and C9": "1 H at 1.08 to 1.09 Å and 2 C at 1.37 to 1.41 Å (C–C–C 119 to 121°)", "C2 and C3": "2 C at 1.38 to 1.42 Å and 1 N at 1.36 to 1.40 Å", "C6": "3 C (2 at 1.41 and 1 at 1.42 Å)", "C7": "1 H at 1.08 Å, 1 N at 1.33 Å and 1 C at 1.39 Å (N–C–C 120°)", "H1 and H4": "1 O at 0.98 to 0.99 Å, facing 1 Cl at 2.05 to 2.21 Å (O–H···Cl 161 to 164°)", "H2, H5, H7, H10, H11 and H13": "1 C at 1.08 to 1.09 Å", "H3": "1 N at 1.04 Å, facing 1 O at 1.77 Å (N–H···O 166°)", "H6, H9 and H12": "1 N at 1.04 to 1.05 Å, facing 1 Cl at 2.10 to 2.22 Å (N–H···Cl 151 to 167°)", "H8": "1 N at 1.05 Å, facing 1 O at 1.72 Å (N–H···O 175°)", "O": "2 H at 0.98 and 0.99 Å (110° apart)", "N1": "1 H at 1.04 Å, 1 C at 1.40 Å and 1 N at 1.43 Å (C–N–N 115°)", "N2": "1 H at 1.04 Å and 2 C at 1.33 and 1.36 Å (C–N–C 123°)", "N3": "3 H (1 at 1.04 and 2 at 1.05 Å) and 1 N at 1.43 Å", "Cl1 and Cl2": "1 H at 2.05 to 2.10 Å"}, "lowest_mixture_of_other_formulas": [{"formula": "NH4Cl", "space_group": "P-43m", "share_of_atoms": 0.429, "formation_energy_eV_per_atom": -0.706, "structure_is_from": "the Materials Project"}, {"formula": "C", "share_of_atoms": 0.321}, {"formula": "NH3·H2O", "space_group": "Pbca", "share_of_atoms": 0.25, "formation_energy_eV_per_atom": -0.675}], "energy_above_that_mixture_meV_per_atom": 202}, "structure": {"cell": {"a": 6.871, "b": 8.851, "c": 9.906, "alpha": 70.12, "beta": 89.28, "gamma": 70.41}, "sites": [["C", "2i", 0.0309, 0.1757, 0.4993], ["C", "2i", 0.0567, 0.1827, 0.7407], ["C", "2i", 0.1018, 0.6528, 0.3095], ["C", "2i", 0.1191, 0.6639, 0.5513], ["C", "2i", 0.1188, 0.0988, 0.6445], ["C", "2i", 0.1884, 0.5741, 0.4562], ["C", "2i", 0.319, 0.4117, 0.2588], ["C", "2i", 0.34, 0.4077, 0.5007], ["C", "2i", 0.4021, 0.3262, 0.4032], ["H", "2i", -0.0356, 0.7842, 0.8654], ["H", "2i", 0.0892, 0.1073, 0.4264], ["H", "2i", 0.1249, 0.6296, 0.107], ["H", "2i", 0.1706, 0.6164, 0.8938], ["H", "2i", 0.1854, 0.6011, 0.6635], ["H", "2i", 0.19, 0.1978, 0.9141], ["H", "2i", 0.2391, 0.9729, 0.68], ["H", "2i", 0.2262, 0.8601, 0.9275], ["H", "2i", 0.3254, 0.9222, 0.0465], ["H", "2i", 0.3636, 0.3592, 0.1741], ["H", "2i", 0.4055, 0.3437, 0.6133], ["H", "2i", 0.421, 0.9451, 0.8848], ["H", "2i", 0.5147, 0.197, 0.4377], ["O", "2i", 0.1056, 0.7218, 0.916], ["N", "2i", 0.1303, 0.1172, 0.8873], ["N", "2i", 0.1749, 0.568, 0.2169], ["N", "2i", 0.2864, 0.9503, 0.9375], ["Cl", "2i", 0.3361, 0.0067, 0.232], ["Cl", "2i", 0.3487, 0.3747, 0.9033]], "relaxed_in": "r²SCAN+rVV10", "before_relaxation": {"source": "a measured one from the Crystallography Open Database", "space_group": "P-1", "cell": {"a": 6.972, "b": 8.987, "c": 9.986, "alpha": 70.04, "beta": 89.2, "gamma": 69.6}, "sites": [["C", "2i", 0.0323, 0.1781, 0.4999], ["C", "2i", 0.0597, 0.1828, 0.7399], ["C", "2i", 0.1006, 0.6538, 0.3094], ["C", "2i", 0.1176, 0.6629, 0.5497], ["C", "2i", 0.1209, 0.1009, 0.6445], ["C", "2i", 0.1875, 0.5741, 0.4548], ["C", "2i", 0.3176, 0.4157, 0.2575], ["C", "2i", 0.3395, 0.4085, 0.4982], ["C", "2i", 0.4012, 0.3289, 0.4014], ["H", "2i", 0.001, 0.766, 0.875], ["H", "2i", 0.0776, 0.1187, 0.436], ["H", "2i", 0.134, 0.616, 0.135], ["H", "2i", 0.159, 0.634, 0.896], ["H", "2i", 0.1748, 0.6122, 0.6476], ["H", "2i", 0.188, 0.187, 0.909], ["H", "2i", 0.2248, 0.9903, 0.6763], ["H", "2i", 0.233, 0.88, 0.93], ["H", "2i", 0.319, 0.922, 0.031], ["H", "2i", 0.3641, 0.3636, 0.1888], ["H", "2i", 0.3994, 0.3519, 0.5955], ["H", "2i", 0.405, 0.949, 0.895], ["H", "2i", 0.4996, 0.216, 0.4318], ["O", "2i", 0.1078, 0.7237, 0.9154], ["N", "2i", 0.134, 0.1185, 0.8867], ["N", "2i", 0.1739, 0.5702, 0.2168], ["N", "2i", 0.288, 0.9505, 0.9374], ["Cl", "2i", 0.3378, 0.0068, 0.2307], ["Cl", "2i", 0.3471, 0.376, 0.902]]}}, "measured": ["Measured at 150 K: a = 6.972 Å, b = 8.987 Å, c = 9.986 Å, α = 70.04°, β = 89.20° and γ = 69.60° (Acta Crystallographica E, 2002; COD 2201396). The relaxed volume is 3.1% smaller. In the measured cell, the relaxed fractional coordinates put every atom but H within 0.04 Å of its measured place, and every H within 0.27 Å. A measured place of H is often rough, above all where it was found with X-rays, which hardly see H and put it too near the atom that it is bonded to."], "notes_on_the_results": {"notes": ["DFT reaches this structure both by itself and after a learned potential has taken the relaxation's first steps. No distortion of lower symmetry was looked for, except any that an order of spins or orbitals brings, so the crystal may be unstable against one.", "The strongest bonds, judged by their lengths, form separate C₉H₁₁N₃ and H₂O groups and single Cl atoms, and the shortest contact between those is H–O at 1.72 Å. Between atoms other than H it is O–N at 2.77 Å.", "No moments survive from a start with parallel spins.", "The band gap is indirect, from the zone-boundary point k = (0, 0, 0.5) to the zone-boundary point k = (0.5, 0.5, 0.5). The least direct gap lies at a point near k = (0.2, 0.41, −0.31). Here k is in the reciprocal axes of the conventional cell."]}, "run_times": {"relaxation_and_ground_state": ["The learned potential PET-MAD, first guess at the structure, which DFT may not use (56 atoms): 33 s on 4 vCPUs (AMD EPYC).", "r²SCAN+rVV10 single point, 2 runs (56 atoms, 24 k-points, spin-polarised): 14 to 15 s each on 16 vCPUs (AMD EPYC).", "r²SCAN+rVV10 relaxation, 4 runs (56 atoms): from 16 s (18 k-points, 6 steps) to 36 s (24 k-points, 13 steps) on 16 vCPUs, summing to 92 s.", "r²SCAN+rVV10 single point with band energies, 3 runs (56 atoms, 24 k-points): from 10 s (bands at 15 k-points) to 27 s (bands at 106 k-points) on 16 vCPUs (AMD EPYC), summing to 50 s.", "Together these used 48 vCPU-minutes."]}}